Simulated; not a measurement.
{"formula": "ZrTi2NbN4", "space_group": "P2/m", "property": "Bader charges", "method": {"name": "r²SCAN, with Bader's analysis of the density", "program": "our DFT code", "known_error": "In our tests on over 100 crystals, our DFT code's and VASP's mean charges of an element differed by 0.01 e in the median, and by about 0.3 e at most, in perchlorates, where our DFT code's match a calculation with all the electrons."}, "notes": ["A Bader charge is not an oxidation state: in a salt it's usually smaller, and in an alloy it also counts how the atoms share the space.", "Our own script averages the atoms' charges, and gives any maximum of the density on a bond between two like atoms of a non-metal or metalloid to those atoms.", "Electrons between the atoms, as in an electride, count as an atom's unless the density has a maximum there."], "values": {"mean_charges_e": {"Zr": 1.99, "Ti": 1.85, "Nb": 1.74, "N": -1.86}, "mean_basin_volumes_Å3": {"Zr": 10.8, "Ti": 7.8, "Nb": 11.5, "N": 11.4}}, "structure": {"cell": {"a": 5.334, "b": 3.081, "c": 5.383, "beta": 109.41}, "sites": [["Zr", "1a", 0, 0, 0], ["Ti", "1f", 0, 0.5, 0.5], ["Ti", "1g", 0.5, 0, 0.5], ["Nb", "1e", 0.5, 0.5, 0], ["N", "2m", 0.2464, 0, 0.7328], ["N", "2n", 0.2578, 0.5, 0.2682]], "relaxed_in": "r²SCAN", "starting_structure": "a calculated one from the Alexandria database"}, "ground_state": {"method": "r²SCAN", "program": "our DFT code", "energy_above_hull_meV_per_atom": 82, "magnetic_order": "none"}, "run_times": {"this_property": ["Our DFT code, r²SCAN single point with Bader charges (8 atoms, 1,008 k-points): 12 s on 16 vCPUs (Intel Xeon)."]}}